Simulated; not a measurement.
{"formula": "Ti5Zn2Ga", "space_group": "I4/mmm", "property": "orbital make-up of the electronic states", "method": {"name": "r²SCAN, with Löwdin's projections of the states", "program": "our DFT code", "known_error": "In our tests on 61 crystals, our DFT code and VASP agreed within 0.05 eV on a centre and 1 point on a share nine times in ten, but another choice of orbitals often changes a share by 10 to 60% of itself, and typically moves a centre by 0.1 eV, or by 0.3 for an early metal's d and 0.7 for a metal's p."}, "notes": ["Our DFT code projects the states on free atoms' orbitals, made orthogonal by Löwdin's method, and our own script averages over energy, so counts and shares are approximate.", "A shell's centre is the mean energy of the middle 80% of its filled states, over all its element's atoms, and its marks are the means around their 10% and 90% points. Its count includes its share of the bonds, so a formally empty shell has one too.", "In our tests against measurement (in arXiv:1505.05245 and arXiv:2007.11150), r²SCAN put the d states of Zn and Cd 1.6 to 3.2 eV too high.", "Energies are from the Fermi level, and states are counted down to −17 eV. A shell may have gaps between its marks, so its centre is a mean and needn't be a level. Weight in a distant band can pull a mark far out, and the centre too.", "Densities of states are of both spins, and are converged to about 5%, except beside narrow peaks and in dips. Those at the Fermi level are averaged over about 0.1 eV, so beside a steep edge they take in its tail.", "The rest of the states lies in shells that aren't named, such as most elements' outer s, or in no orbital, as between the atoms. Most metals' empty p shells aren't projected on, so their neighbours' counts and shares take in part of that weight.", "The remaining notes are on the crystal's structure and ground state.", "r²SCAN can give a metal moments that are too large, or that the real one lacks, and can choose the wrong order."], "caution": "The crystal's structure or ground state is in some doubt; see the notes after the results.", "values": {"filled_shells": {"Ti 3d": {"electrons_per_atom": 3.0, "centre_eV": -1.37, "lower_mark_eV": -3.7, "upper_mark_eV": -0.3}, "Zn 3d": {"electrons_per_atom": 9.9, "centre_eV": -7.32, "lower_mark_eV": -7.6, "upper_mark_eV": -7.0}, "Ga 4s": {"electrons_per_atom": 1.2, "centre_eV": -6.99, "lower_mark_eV": -8.1, "upper_mark_eV": -4.5}, "Ga 4p": {"electrons_per_atom": 2.8, "centre_eV": -2.6, "lower_mark_eV": -4.3, "upper_mark_eV": -1.2}}, "states_at_the_fermi_level_per_eV_per_atom": 0.64, "mean_states_per_eV_per_atom_in_ranges_from_the_fermi_level": {"−1.5 to 0 eV": 0.91, "−0.3 to 0 eV": 0.62, "0 to 0.3 eV": 0.75, "0 to 1.5 eV": 0.85}, "shares_at_the_fermi_level_percent": {"Ti 3d": 81, "Ga 4p": 3, "Zn 3d": 1, "the rest": 16}, "states_at_the_fermi_level_per_eV_per_atom_of_its_element": {"Ti 3d": 0.82, "Zn 3d": 0.013, "Ga 4s": 0.012, "Ga 4p": 0.14}}, "structure": {"cell": {"a": 3.972, "c": 16.081}, "sites": [["Ti", "2a", 0, 0, 0], ["Ti", "8g", 0, 0.5, 0.128], ["Zn", "4e", 0, 0, 0.2503], ["Ga", "2b", 0, 0, 0.5]], "relaxed_in": "r²SCAN", "starting_structure": "a calculated one from the Alexandria database"}, "ground_state": {"method": "r²SCAN", "program": "our DFT code", "energy_above_hull_meV_per_atom": 12, "magnetic_order": "ferrimagnetic", "kind_of_order_is_decided_in_this_method": false}, "notes_on_the_results": {"notes": ["Within 1.5 eV of the Fermi level the density of states, per eV and atom and averaged over about 0.1 eV, is highest (1.27) at −0.65 eV. It stays above half of that from −1.98 to −0.23 eV, which reaches beyond those 1.5 eV. Within 1.5 eV of the Fermi level it is lowest (0.60) at −0.15 eV.", "The remaining notes are on the crystal's structure and ground state.", "The magnetic order is undecided, since the lowest states are too close to rank with confidence."]}, "run_times": {"this_property": ["Our DFT code, r²SCAN single point with density of states (8 atoms, 9×9×9 k-mesh, 17×17×17 k-mesh for the density of states, spin-polarised): 34 s on 16 vCPUs (AMD EPYC)."]}}